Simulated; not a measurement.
{"formula": "BaZn(CO3)F2", "space_group": "P6_3/m", "property": "phonon-limited carrier mobility", "of": {"carriers": "electrons"}, "method": {"name": "Iterated Boltzmann equation with all phonons and electron–phonon matrix elements in PBEsol at the structure given, dipoles and quadrupoles included, on bands that our own script fitted to HSE06's, without spin–orbit coupling", "program": "ABINIT 10.8.3, and our DFT code for HSE06's bands", "known_error": "It leaves out defects, dopants, polarons and two-phonon scattering, and in our tests ten mobilities of crystals without oxygen came out 0.7 to 3.2 times those measured, and those of KTaO₃'s and anatase's electrons, which lie in bands of d states, five and eight times."}, "notes": ["The conductivity mass is the harmonic mean over three axes.", "Values without an axis are means over directions.", "The acoustic phonons' share is that of the resistivity's mean over directions, on the coarser mesh of wavevectors.", "The remaining notes are on the crystal's structure and ground state.", "The gap in r²SCAN is typically 20 to 30% too narrow, by our tests."], "caution": "Some of these results are doubtful; see the notes after them.", "values": {"drift_mobility_300K_cm2_per_V_s": 23, "drift_mobility_by_axis_300K_cm2_per_V_s": {"a": 23, "c": 22}, "weighted_mobility_300K_cm2_per_V_s": 8.8, "diffusion_coefficient_300K_cm2_per_s": 0.59, "momentum_relaxation_time_300K_fs": 7.0, "acoustic_branches_share_of_resistance_to_nearest_5_percent": 0, "conductivity_mass_300K_in_electron_masses": 0.53, "conductivity_mass_by_axis_300K_in_electron_masses": {"a": 0.52, "c": 0.58}, "density_of_states_mass_of_all_valleys_300K_in_electron_masses": 0.53, "effective_density_of_states_300K_1e19_per_cm3": 0.97, "modelled_seebeck_coefficient_at_1e18_per_cm3_300K_microvolt_per_K": -380, "modelled_highest_power_factor_300K_microwatt_per_cm_K2": 1.2, "electronic_permittivity": 2.7, "static_permittivity": 13.6, "highest_phonon_energy_meV": 192}, "structure": {"cell": {"a": 4.852, "c": 9.816}, "sites": [["Ba", "2b", 0, 0, 0], ["Zn", "2c", "1/3", "2/3", 0.25], ["C", "2d", "2/3", "1/3", 0.25], ["O", "6h", 0.3777, 0.1035, 0.25], ["F", "4f", "1/3", "2/3", 0.0457]], "relaxed_in": "r²SCAN", "starting_structure": "a measured one from the Crystallography Open Database"}, "ground_state": {"method": "r²SCAN", "program": "our DFT code", "energy_above_hull_meV_per_atom": 0, "magnetic_order": "none"}, "notes_on_the_results": {"notes": ["The electrons lie in one valley at Γ. The band's next minimum is 0.52 eV further from the gap, in three valleys at M.", "The permittivities are PBEsol's, with its gap widened by 2.15 eV, as much as HSE06 widens it between PBEsol's edges. With so large a part from the lattice, this calculation tends to overstate the static permittivity, sometimes twofold or more. 1/ε∞ − 1/ε₀, together with the polar phonons' energy, sets how strongly those of long wavelength scatter. At shorter wavelengths the scattering keeps more of PBEsol's own screening.", "The Seebeck coefficient and the power factor are from a model with these carriers alone, in which the conductivity is a power of the energy, fitted to the Boltzmann equation's solution. The power factor is the highest within the doping that the model covers, at about 10¹⁹ per cm³. The model leaves out scattering by dopants, screening by their carriers, and phonon drag. In our tests on 19 samples of seven crystals, within the doping that it covers, the model gave 0.3 to 1.4 times the measured Seebeck coefficients, and typically 0.8 times. It gave 1.2 to 6 times four measured power factors. Whether a crystal with so wide a gap can be doped that far isn't calculated. With a third as many wavevectors the power factor is 11% higher.", "With PBEsol's own bands (conductivity mass 0.55 mₑ) and electronic permittivity (3.0), the mobility would be about the same. With a third as many wavevectors for the carriers, the mobility is 14% higher, so a finer mesh would probably lower it further. That is for the mean. The coarser mesh gives 27 in the basal plane and 24 along c."]}, "run_times": {"this_property": ["ABINIT, PBEsol search for band valleys with its ground state (16 atoms): 28 min on 32 vCPUs (AMD EPYC).", "ABINIT, PBEsol DFPT electron–phonon coupling with its ground state and iterative Boltzmann mobilities (16 atoms, 32-point q-mesh, k-meshes up to 38×38×14 near the band edge): 8.1 h on 60 vCPUs (AMD EPYC)."]}}